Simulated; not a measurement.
{"series": "V in conducting borides, oxides and phosphides, on a metal's site", "what_changes": "the host", "about": "These values are gathered from the members' own records, and the series may have further members that aren't given here. A pair of members is compared in the methods that have both. The methods disagree on it if two put it in opposite orders, each by more than any stated margin, and it's otherwise too close to tell if one is within that margin. Signs are counted likewise. A percentage is null where the mean size is within the margin. Agreement between methods doesn't show that they're right.", "quantities": [{"quantity": "the solution energy from the guest's element, with the replaced atom going to its own pure element, in eV", "methods_and_checks": [{"for": ["TiB₂ (Ti site)", "ZrB₂ (Zr site)", "NbB₂ (Nb site)", "MoP (Mo site)", "HfB₂ (Hf site)", "TaB₂ (Ta site)", "IrO₂ (Ir site)"], "about": "Calculated in the DFT code at 0 K, at r²SCAN's structures, which began from a learned potential's search. The other methods are single points. These solution energies haven't been checked against measurements."}, {"for": ["RuO₂ (Ru site)"], "about": "The other methods are single points. These solution energies haven't been checked against measurements."}], "members": [{"member": "TiB₂ (Ti site)", "note": "Its own record lists a doubt.", "r²SCAN": 1.1, "PBEsol": 1.02, "RPBE": 0.97, "optB86b-vdW": 1.05}, {"member": "ZrB₂ (Zr site)", "note": "Its own record lists a doubt.", "r²SCAN": 1.87, "PBEsol": 1.9, "RPBE": 1.76, "optB86b-vdW": 1.89}, {"member": "NbB₂ (Nb site)", "note": "Its own record lists a doubt.", "r²SCAN": 0.16, "PBEsol": 0.26, "RPBE": 0.21, "optB86b-vdW": 0.22}, {"member": "MoP (Mo site)", "r²SCAN": -0.34, "PBEsol": -0.33, "RPBE": -0.33, "optB86b-vdW": -0.35}, {"member": "RuO₂ (Ru site)"}, {"member": "HfB₂ (Hf site)", "note": "Its own record lists a doubt.", "r²SCAN": 1.69, "PBEsol": 1.72, "RPBE": 1.56, "optB86b-vdW": 1.68}, {"member": "TaB₂ (Ta site)", "note": "Its own record lists a doubt.", "r²SCAN": -0.32, "PBEsol": -0.14, "RPBE": -0.24, "optB86b-vdW": -0.21}, {"member": "IrO₂ (Ir site)", "r²SCAN": -5.02, "PBEsol": -4.49, "RPBE": -4.61, "optB86b-vdW": -4.61}]}, {"quantity": "the migration barrier of the guest and a vacancy as a pair, along the easiest direction, in eV", "methods_and_checks": [{"for": ["TiB₂ (Ti site)", "ZrB₂ (Zr site)", "NbB₂ (Nb site)", "MoP (Mo site)", "HfB₂ (Hf site)", "TaB₂ (Ta site)", "IrO₂ (Ir site)"], "about": "Calculated in the DFT code at 0 K, at r²SCAN's structures, which began from a learned potential's search. The other methods are single points. In compounds, activation energies were on average 51% off the measured ones, and 9 of 10 were too high. That misses our mark for the values."}, {"for": ["RuO₂ (Ru site)"], "about": "The other methods are single points. In compounds, activation energies were on average 51% off the measured ones, and 9 of 10 were too high. That misses our mark for the values."}], "members": [{"member": "TiB₂ (Ti site)", "note": "Its own record lists a doubt.", "r²SCAN": 6.0, "PBEsol": 6.38, "RPBE": 5.87, "optB86b-vdW": 6.09}, {"member": "ZrB₂ (Zr site)", "note": "Its own record lists a doubt.", "r²SCAN": 5.55, "PBEsol": 5.8, "RPBE": 5.46, "optB86b-vdW": 5.59}, {"member": "NbB₂ (Nb site)", "note": "Its own record lists a doubt.", "r²SCAN": 5.57, "PBEsol": 5.86, "RPBE": 5.41, "optB86b-vdW": 5.5}, {"member": "MoP (Mo site)", "r²SCAN": 3.99, "PBEsol": 4.12, "RPBE": 3.81, "optB86b-vdW": 3.95}, {"member": "RuO₂ (Ru site)"}, {"member": "HfB₂ (Hf site)", "note": "Its own record lists a doubt.", "r²SCAN": 5.99, "PBEsol": 6.19, "RPBE": 5.78, "optB86b-vdW": 5.95}, {"member": "TaB₂ (Ta site)", "note": "Its own record lists a doubt.", "r²SCAN": 5.71, "PBEsol": 5.93, "RPBE": 5.42, "optB86b-vdW": 5.53}, {"member": "IrO₂ (Ir site)", "r²SCAN": 5.21, "PBEsol": 4.98, "RPBE": 4.44, "optB86b-vdW": 4.84}]}, {"quantity": "the activation energy at a fixed concentration of vacancies, in eV", "methods_and_checks": [{"for": ["TiB₂ (Ti site)", "ZrB₂ (Zr site)", "NbB₂ (Nb site)", "MoP (Mo site)", "HfB₂ (Hf site)", "TaB₂ (Ta site)", "IrO₂ (Ir site)"], "about": "Calculated in the DFT code at 0 K, at r²SCAN's structures, which began from a learned potential's search. The other methods are single points. In compounds, activation energies were on average 51% off the measured ones, and 9 of 10 were too high. That misses our mark for the values."}, {"for": ["RuO₂ (Ru site)"], "about": "The other methods are single points. In compounds, activation energies were on average 51% off the measured ones, and 9 of 10 were too high. That misses our mark for the values."}], "members": [{"member": "TiB₂ (Ti site)", "note": "Its own record lists a doubt.", "r²SCAN": 5.74, "PBEsol": 6.12, "RPBE": 5.64, "optB86b-vdW": 5.85}, {"member": "ZrB₂ (Zr site)", "note": "Its own record lists a doubt.", "r²SCAN": 5.24, "PBEsol": 5.4, "RPBE": 5.08, "optB86b-vdW": 5.2}, {"member": "NbB₂ (Nb site)", "note": "Its own record lists a doubt.", "r²SCAN": 5.58, "PBEsol": 5.88, "RPBE": 5.43, "optB86b-vdW": 5.53}, {"member": "MoP (Mo site)", "r²SCAN": 3.98, "PBEsol": 4.12, "RPBE": 3.81, "optB86b-vdW": 3.95}, {"member": "RuO₂ (Ru site)"}, {"member": "HfB₂ (Hf site)", "note": "Its own record lists a doubt.", "r²SCAN": 5.74, "PBEsol": 5.87, "RPBE": 5.47, "optB86b-vdW": 5.63}, {"member": "TaB₂ (Ta site)", "note": "Its own record lists a doubt.", "r²SCAN": 5.74, "PBEsol": 5.95, "RPBE": 5.44, "optB86b-vdW": 5.56}, {"member": "IrO₂ (Ir site)", "r²SCAN": 4.33, "PBEsol": 3.93, "RPBE": 3.49, "optB86b-vdW": 3.85}]}, {"quantity": "the binding energy of the lowest pair of the guest and a vacancy, positive where they attract, in eV", "methods_and_checks": [{"for": ["TiB₂ (Ti site)", "ZrB₂ (Zr site)", "NbB₂ (Nb site)", "MoP (Mo site)", "HfB₂ (Hf site)", "TaB₂ (Ta site)", "IrO₂ (Ir site)"], "about": "Calculated in the DFT code at 0 K, at r²SCAN's structures, which began from a learned potential's search. The other methods are single points. In compounds, activation energies were on average 51% off the measured ones, and 9 of 10 were too high. That misses our mark for the values."}, {"for": ["RuO₂ (Ru site)"], "about": "The other methods are single points. In compounds, activation energies were on average 51% off the measured ones, and 9 of 10 were too high. That misses our mark for the values."}], "members": [{"member": "TiB₂ (Ti site)", "note": "Its own record lists a doubt.", "r²SCAN": 0.25, "PBEsol": 0.26, "RPBE": 0.24, "optB86b-vdW": 0.25}, {"member": "ZrB₂ (Zr site)", "note": "Its own record lists a doubt.", "r²SCAN": 0.31, "PBEsol": 0.4, "RPBE": 0.38, "optB86b-vdW": 0.39}, {"member": "NbB₂ (Nb site)", "note": "Its own record lists a doubt.", "r²SCAN": -0.01, "PBEsol": -0.02, "RPBE": -0.02, "optB86b-vdW": -0.03}, {"member": "MoP (Mo site)", "r²SCAN": 0.0, "PBEsol": 0.0, "RPBE": 0.0, "optB86b-vdW": 0.0}, {"member": "RuO₂ (Ru site)"}, {"member": "HfB₂ (Hf site)", "note": "Its own record lists a doubt.", "r²SCAN": 0.26, "PBEsol": 0.33, "RPBE": 0.31, "optB86b-vdW": 0.32}, {"member": "TaB₂ (Ta site)", "note": "Its own record lists a doubt.", "r²SCAN": -0.02, "PBEsol": -0.03, "RPBE": -0.03, "optB86b-vdW": -0.03}, {"member": "IrO₂ (Ir site)", "r²SCAN": 0.87, "PBEsol": 1.05, "RPBE": 0.95, "optB86b-vdW": 0.99}]}]}